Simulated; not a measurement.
{"formula": "Zr2Te", "space_group": "C2/m", "property": "orbital make-up of the electronic states", "method": {"name": "r²SCAN+rVV10, with Löwdin's projections of the states", "program": "our DFT code", "known_error": "In our tests on 61 crystals, our DFT code and VASP agreed within 0.05 eV on a centre and 1 point on a share nine times in ten, but another choice of orbitals often changes a share by 10 to 60% of itself, and typically moves a centre by 0.1 eV, or by 0.3 for an early metal's d and 0.7 for a metal's p."}, "notes": ["Our DFT code projects the states on free atoms' orbitals, made orthogonal by Löwdin's method, and our own script averages over energy, so counts and shares are approximate.", "A shell's centre is the mean energy of the middle 80% of its filled states, over all its element's atoms, and its marks are the means around their 10% and 90% points. Its count includes its share of the bonds, so a formally empty shell has one too.", "Energies are from the Fermi level, and states are counted down to −17 eV. A shell may have gaps between its marks, so its centre is a mean and needn't be a level. Weight in a distant band can pull a mark far out, and the centre too.", "Densities of states are of both spins, and are converged to about 5%, except beside narrow peaks and in dips. Those at the Fermi level are averaged over about 0.1 eV, so beside a steep edge they take in its tail.", "The rest of the states lies in shells that aren't named, such as most elements' outer s, or in no orbital, as between the atoms. Most metals' empty p shells aren't projected on, so their neighbours' counts and shares take in part of that weight.", "These states are calculated without spin–orbit coupling, which would split Te 5p."], "caution": "The crystal's structure or ground state is in some doubt; see the notes after the results.", "values": {"filled_shells": {"Zr 4d": {"electrons_per_atom": 3.1, "centre_eV": -1.59, "lower_mark_eV": -4.6, "upper_mark_eV": -0.3}, "Te 5s": {"electrons_per_atom": 1.7, "centre_eV": -12.21, "lower_mark_eV": -12.7, "upper_mark_eV": -9.6}, "Te 5p": {"electrons_per_atom": 4.3, "centre_eV": -3.95, "lower_mark_eV": -5.4, "upper_mark_eV": -2.0}}, "states_at_the_fermi_level_per_eV_per_atom": 0.56, "mean_states_per_eV_per_atom_in_ranges_from_the_fermi_level": {"−1.5 to 0 eV": 0.97, "−0.3 to 0 eV": 0.69, "0 to 0.3 eV": 0.76, "0 to 1.5 eV": 0.69}, "shares_at_the_fermi_level_percent": {"Zr 4d": 88, "Te 5p": 5, "the rest": 6}, "states_at_the_fermi_level_per_eV_per_atom_of_its_element": {"Zr 4d": 0.74, "Te 5s": 0.007, "Te 5p": 0.083}}, "structure": {"cell": {"a": 15.36, "b": 3.83, "c": 10.133, "beta": 90.16}, "sites": [["Zr", "4i", 0.0798, 0, 0.4092], ["Zr", "4i", 0.2122, 0, 0.1245], ["Zr", "4i", 0.2652, 0, 0.6146], ["Zr", "4i", 0.4021, 0, 0.3555], ["Te", "4i", 0.1444, 0, 0.8564], ["Te", "4i", 0.4268, 0, 0.8114]], "relaxed_in": "r²SCAN+rVV10", "starting_structure": "a calculated one from the Alexandria database"}, "ground_state": {"method": "r²SCAN+rVV10", "program": "our DFT code", "energy_above_hull_meV_per_atom": 48, "magnetic_order": "none"}, "notes_on_the_results": {"notes": ["Within 1.5 eV of the Fermi level the density of states, per eV and atom and averaged over about 0.1 eV, is highest (1.22) at −0.60 eV. It stays above half of that from −1.98 to −0.12 eV, which reaches beyond those 1.5 eV. Within 1.5 eV of the Fermi level it is lowest (0.52) at +0.60 eV.", "The remaining notes are on the crystal's structure and ground state.", "The crystal lies 48 meV per atom above another structure of this formula, one built by analogy with a form of Zr₂Se, in space group Pnnm.", "Another structure of this formula, one from the Materials Project in space group Pnma, lies 46 meV per atom below the crystal."]}, "run_times": {"this_property": ["Our DFT code, r²SCAN+rVV10 single point with density of states (12 atoms, 400 k-points, 2,268-point k-mesh for the density of states): 2.2 min on 16 vCPUs (AMD EPYC)."]}}